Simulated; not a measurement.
{"material": "amorphous SiO₂/largely crystalline HfO₂ with an oxide layer of V, at 10.9×10¹⁴ cations/cm²", "family": "thinner and thicker dipole layers between amorphous silica and largely crystalline hafnia", "design": {"dopant": "V", "codopant": null, "share": 50, "cations": 12}, "added_cations_1e14_per_cm2": {"V": 10.88}, "method": "Learned potentials made this structure. NEP89 quenched the two films, and PET-MAD relaxed them, and then, with every mass set to 25 u, melted the middle of the stack at 5000 K, held it at 3200 K for 4.5 ps, cooled it to 1400 K in 9 ps and then to 100 K, and relaxed it. r²SCAN at 500 eV (PAW, Γ point, dipole correction) then relaxed it for up to 12 steps, towards 0.12 eV/Å. Atoms tagged 0 stayed where the potentials put them, and those tagged 2 moved as one body. The undoped stacks' and crystalline oxides' values were calculated beforehand in the DFT code, with the same PAW files. A threshold shift is the vacuum step of a blank, which is the same stack with a layer of HfO₂, less this stack's. Each film's order is measured by the strongest Bragg peak of its outermost 12 cations, which is 1 in a perfect crystal. With only that many atoms, even a glass has a sizeable peak by chance. They are mostly atoms that are held during the melt, so either film can be less ordered nearer the layer. A cell counts only if a chain of bonds to oxygen joins the silica to the hafnia. By our own rule, a bond is within 1.25 times the sum of two covalent radii, or 3.1 Å for Ag, Cd, Hg, Tl, Pb, Bi and Po. This test wasn't applied to the blank's cells, or to those of the check against measurements. The blank's layer has as many cations as this one. What HSE06 adds to the blank is taken from a blank with eight.", "check_against_measurements": "At this dose the method failed its check. With La, Al and Y, mean shifts from the blank were 0.37 V off, where predicting no shift gives 0.29, though the three came out in the measured order. From the stack with no layer, which wasn't the check's zero, they were 0.20 V off. The measured values were interpolated or scaled from other doses, and the other elements and quantities are unchecked at this one. No measured shift was compared for V.", "limits": "There is no silicon channel, gate metal or fixed charge, and the layer was put at the interface by hand. The potentials have no explicit long-range electrostatics. PET-MAD's energies favour large dipoles more than r²SCAN's do, so it probably exaggerates differences between layers. The slab's free faces can set its gap. The melt's height is fixed by an assumed volume for each oxide, which the added thickness mostly repeats.", "zero_of_the_shifts": "The blank only adds HfO₂ to HfO₂, which should shift nothing, yet its vacuum step lies 0.41 ± 0.05 V from that of the stack with no layer, for an unknown cause. So the zero of these shifts is unsure by about that much, and those from the blank were mostly more negative than the measured ones.", "threshold_shift_of_all_cells_V": {"mean": -0.652, "standard_error": 0.079, "cells": 111, "mean_from_the_stack_with_no_layer": -0.259}, "r2SCAN": {"vacuum_step_hafnia_less_silica_eV": -1.638, "slab_gap_eV": 1.937, "highest_filled_state_shares": {"O": 0.95, "Si": 0.0, "Hf": 0.03, "V": 0.02}, "lowest_empty_state_shares": {"O": 0.21, "Si": 0.0, "Hf": 0.01, "V": 0.78}, "threshold_shift_V": 0.554, "largest_force_left_eV_per_angstrom": 0.689, "dopants": {"V": {"effective_coordination_number": 3.72, "oxygen_bond_angstrom": 1.713, "share_of_its_oxygens_on_Si": 0.11, "share_of_its_oxygens_on_Hf": 0.28}}, "strongest_Bragg_peak_of_the_outermost": {"Hf": 1.0, "Si": 0.5}, "fewest_bonds_to_cut_to_part_the_films": 1, "Si_O_Si_bridges": 46, "oxygens_on_one_Si": 4, "O_O_bonds": 0}, "structure_from_the_learned_potentials": {"cell_angstrom": [10.5, 10.5, 32.0], "elements": "O O O Si O O Si O O Si Si Si O O Si Si O Si O Si O Si Si Si O O Si O Si O O O Si Si O O Si O O Si O O Si O O O O O O O O O O Si O Si Si O O Si O O O O O O O O Si O O O O O O O Hf Hf Hf Hf Hf Hf O Hf O Hf O O O O Hf O Hf O O O Hf O O Hf O O O O O O Hf Hf O O O O Hf Hf O O O O O O O O O O Hf O O O O O Hf Hf Hf Hf O Hf O Hf O O O O O Hf O O V V O O O O O O O O O V O V V V O O O O O O O O O V O O O V O O V O O V V V O O", "tags": "100100001000001110111101111100100010100001000010111100110001100001110101211222212111111212221122221122111111212121212111212221212211222212121221111111111111111111111111111111111111111111", "positions_angstrom": [[9.994, 9.295, 14.149], [1.394, 6.51, 7.576], [8.62, 4.161, 5.319], [0.396, 6.404, 11.226], [8.257, 10.079, 8.859], [5.277, 7.773, 5.791], [3.845, 8.242, 6.359], [9.301, 0.424, 6.757], [5.006, 8.423, 10.23], [4.896, 7.31, 9.069], [1.675, 0.043, 8.945], [8.517, 4.153, 8.447], [9.757, 8.275, 7.49], [2.667, 0.768, 7.908], [8.312, 9.932, 10.489], [6.97, 2.179, 11.195], [5.656, 2.371, 12.12], [6.628, 7.547, 6.645], [4.258, 5.979, 9.758], [2.754, 0.302, 11.953], [4.037, 2.3, 10.055], [7.308, 7.505, 12.127], [4.367, 3.67, 6.362], [4.586, 8.368, 11.806], [9.771, 10.048, 11.218], [9.809, 5.278, 11.673], [8.305, 4.84, 11.309], [5.152, 9.095, 14.888], [2.022, 5.938, 6.194], [6.277, 7.185, 8.212], [7.804, 8.432, 10.883], [3.202, 4.806, 6.227], [3.911, 0.792, 6.897], [8.727, 9.536, 7.408], [6.545, 2.55, 9.657], [3.847, 7.892, 7.963], [9.84, 7.716, 13.803], [3.892, 2.138, 5.939], [4.679, 3.568, 7.951], [0.535, 7.675, 8.297], [0.061, 2.708, 6.488], [8.035, 3.296, 11.704], [7.195, 4.681, 5.989], [7.486, 8.92, 6.577], [1.434, 8.998, 8.541], [0.747, 5.16, 5.477], [8.309, 7.566, 13.356], [3.81, 9.864, 6.116], [0.074, 7.156, 9.804], [7.449, 0.636, 11.169], [5.914, 8.075, 12.643], [3.098, 1.831, 12.358], [7.202, 4.192, 7.527], [10.064, 4.243, 6.138], [7.19, 5.912, 11.803], [3.405, 5.748, 11.146], [5.148, 2.332, 8.88], [7.341, 6.294, 5.928], [0.371, 0.977, 8.743], [4.169, 2.771, 11.611], [2.23, 0.122, 10.44], [2.702, 7.331, 5.604], [9.688, 4.899, 7.59], [8.979, 2.593, 8.564], [5.714, 4.137, 5.511], [1.804, 5.651, 10.977], [3.906, 4.354, 11.796], [8.21, 4.997, 9.725], [9.943, 1.676, 7.612], [3.616, 7.087, 12.046], [5.21, 1.019, 7.893], [3.985, 9.796, 12.209], [9.97, 0.932, 26.681], [3.378, 0.031, 16.315], [9.963, 1.944, 22.897], [1.221, 3.325, 24.665], [2.973, 4.742, 25.146], [1.22, 2.079, 26.253], [8.226, 7.324, 26.256], [9.903, 5.8, 21.344], [6.473, 4.743, 25.146], [8.25, 3.188, 22.541], [3.043, 1.943, 22.814], [8.198, 8.373, 22.54], [10.069, 9.722, 23.006], [3.0, 0.464, 21.362], [6.418, 9.667, 23.033], [8.232, 8.573, 24.674], [1.584, 10.357, 12.948], [1.222, 5.852, 24.866], [9.973, 9.988, 25.159], [1.224, 8.574, 24.673], [1.225, 3.007, 22.558], [9.95, 4.509, 23.03], [9.976, 8.62, 26.635], [2.972, 8.622, 26.629], [8.222, 2.077, 26.251], [2.97, 3.375, 26.621], [6.502, 7.169, 22.686], [6.554, 5.807, 21.124], [9.971, 3.373, 26.626], [4.721, 0.604, 24.862], [1.261, 9.557, 20.955], [6.566, 1.888, 22.548], [2.907, 9.732, 22.998], [2.948, 7.197, 22.889], [4.712, 8.206, 22.58], [2.861, 5.741, 21.267], [4.724, 5.856, 24.858], [9.912, 7.218, 22.833], [6.47, 3.374, 26.617], [5.338, 4.026, 20.694], [2.97, 9.99, 25.155], [6.334, 0.328, 21.223], [2.977, 6.18, 26.674], [6.434, 4.469, 22.966], [8.224, 0.6, 24.867], [8.41, 1.746, 17.278], [0.927, 4.267, 21.01], [1.266, 1.564, 21.092], [2.972, 0.934, 26.677], [8.229, 4.573, 21.081], [1.22, 0.602, 24.868], [4.719, 3.33, 24.663], [6.471, 9.991, 25.154], [8.674, 2.076, 20.82], [6.474, 6.18, 26.673], [8.25, 7.048, 20.903], [8.228, 3.325, 24.665], [8.224, 5.853, 24.862], [9.99, 0.538, 21.413], [4.817, 3.035, 22.49], [4.72, 2.08, 26.247], [4.725, 7.326, 26.252], [9.972, 6.178, 26.678], [9.973, 4.74, 25.151], [8.661, 9.357, 16.899], [1.224, 7.325, 26.257], [3.059, 4.437, 22.802], [6.475, 8.622, 26.626], [4.47, 2.804, 18.11], [4.723, 8.578, 24.67], [6.469, 0.933, 26.675], [1.218, 8.274, 22.624], [8.205, 9.946, 21.24], [8.778, 4.572, 16.283], [10.35, 10.471, 12.867], [5.753, 2.849, 19.276], [2.021, 2.165, 17.573], [6.099, 6.179, 18.929], [2.122, 7.861, 18.783], [4.698, 9.591, 21.093], [4.273, 5.301, 17.058], [8.641, 6.751, 17.824], [10.055, 8.544, 19.316], [3.36, 3.345, 15.597], [4.758, 8.024, 17.35], [8.936, 2.018, 18.99], [7.183, 8.821, 19.05], [4.832, 9.5, 16.358], [7.757, 0.36, 16.453], [8.528, 6.11, 16.194], [6.079, 0.07, 16.949], [9.9, 1.422, 13.264], [6.725, 1.336, 19.436], [4.626, 1.637, 20.898], [9.834, 6.799, 15.15], [1.211, 6.853, 21.152], [2.776, 0.017, 19.178], [10.153, 3.176, 18.83], [2.703, 4.838, 19.432], [1.016, 4.5, 18.937], [6.96, 3.679, 18.624], [0.367, 7.367, 12.566], [7.779, 0.576, 14.904], [5.498, 6.422, 17.417], [9.808, 0.627, 19.238], [6.722, 6.36, 16.133], [8.567, 8.422, 18.364], [1.554, 4.542, 17.259], [0.026, 5.766, 19.187], [2.332, 0.551, 17.6], [1.22, 9.098, 19.117], [3.219, 3.778, 17.091], [4.63, 6.66, 21.1], [0.97, 10.016, 17.516]]}, "structure_after_r2SCAN": {"cell_angstrom": [10.5, 10.5, 32.0], "elements": "O O O Si O O Si O O Si Si Si O O Si Si O Si O Si O Si Si Si O O Si O Si O O O Si Si O O Si O O Si O O Si O O O O O O O O O O Si O Si Si O O Si O O O O O O O O Si O O O O O O O Hf Hf Hf Hf Hf Hf O Hf O Hf O O O O Hf O Hf O O O Hf O O Hf O O O O O O Hf Hf O O O O Hf Hf O O O O O O O O O O Hf O O O O O Hf Hf Hf Hf O Hf O Hf O O O O O Hf O O V V O O O O O O O O O V O V V V O O O O O O O O O V O O O V O O V O O V V V O O", "tags": "100100001000001110111101111100100010100001000010111100110001100001110101211222212111111212221122221122111111212121212111212221212211222212121221111111111111111111111111111111111111111111", "positions_angstrom": [[9.786, 9.532, 13.924], [1.394, 6.51, 7.576], [8.62, 4.161, 5.319], [0.414, 6.474, 11.204], [8.257, 10.079, 8.859], [5.277, 7.773, 5.791], [3.845, 8.242, 6.359], [9.301, 0.424, 6.757], [5.103, 8.373, 10.274], [4.896, 7.31, 9.069], [1.675, 0.043, 8.945], [8.517, 4.153, 8.447], [9.757, 8.275, 7.49], [2.667, 0.768, 7.908], [8.362, 9.983, 10.49], [6.996, 2.228, 11.188], [5.677, 2.385, 12.114], [6.628, 7.547, 6.645], [4.245, 5.983, 9.753], [2.795, 0.263, 11.949], [4.044, 2.283, 10.055], [7.421, 7.544, 12.282], [4.367, 3.67, 6.362], [4.698, 8.34, 11.858], [9.872, 10.184, 11.069], [9.835, 5.359, 11.695], [8.332, 4.906, 11.319], [7.261, 9.903, 15.849], [2.022, 5.938, 6.194], [6.277, 7.185, 8.212], [7.929, 8.52, 11.072], [3.202, 4.806, 6.227], [3.911, 0.792, 6.897], [8.727, 9.536, 7.408], [6.548, 2.572, 9.653], [3.847, 7.892, 7.963], [9.988, 7.92, 13.728], [3.892, 2.138, 5.939], [4.679, 3.568, 7.951], [0.535, 7.675, 8.297], [0.061, 2.708, 6.488], [8.034, 3.363, 11.711], [7.195, 4.681, 5.989], [7.486, 8.92, 6.577], [1.434, 8.998, 8.541], [0.747, 5.16, 5.477], [8.469, 7.414, 13.502], [3.81, 9.864, 6.116], [0.052, 7.144, 9.769], [7.506, 0.693, 11.175], [6.009, 8.143, 12.777], [3.147, 1.789, 12.361], [7.202, 4.192, 7.527], [10.064, 4.243, 6.138], [7.231, 5.992, 11.819], [3.439, 5.754, 11.164], [5.148, 2.332, 8.88], [7.341, 6.294, 5.928], [0.371, 0.977, 8.743], [4.184, 2.755, 11.605], [2.266, 0.106, 10.434], [2.702, 7.331, 5.604], [9.688, 4.899, 7.59], [8.979, 2.593, 8.564], [5.714, 4.137, 5.511], [1.837, 5.741, 11.011], [3.887, 4.33, 11.784], [8.236, 5.009, 9.729], [9.943, 1.676, 7.612], [3.761, 7.039, 12.1], [5.21, 1.019, 7.893], [4.02, 9.749, 12.213], [12.181, 1.796, 27.943], [5.943, 1.066, 17.671], [12.175, 2.771, 24.15], [3.431, 4.189, 25.927], [5.184, 5.606, 26.408], [3.431, 2.944, 27.515], [10.437, 8.188, 27.518], [12.073, 6.633, 22.632], [8.683, 5.608, 26.408], [10.471, 4.024, 23.816], [5.254, 2.807, 24.085], [10.411, 9.22, 23.802], [12.274, 10.566, 24.245], [5.249, 1.329, 22.644], [8.667, 10.549, 24.307], [10.443, 9.438, 25.936], [1.604, 10.36, 12.943], [3.433, 6.717, 26.128], [12.184, 10.853, 26.421], [3.435, 9.438, 25.935], [3.416, 3.836, 23.815], [12.158, 5.352, 24.312], [12.187, 9.485, 27.897], [5.183, 9.487, 27.891], [10.432, 2.942, 27.513], [5.181, 4.239, 27.883], [8.698, 8.036, 23.955], [8.773, 6.683, 22.378], [12.182, 4.238, 27.888], [6.932, 1.468, 26.124], [3.416, 10.318, 22.136], [8.777, 2.77, 23.869], [5.103, 10.574, 24.24], [5.172, 8.043, 24.109], [6.923, 9.07, 23.839], [5.134, 6.598, 22.418], [6.934, 6.721, 26.12], [12.131, 8.066, 24.119], [8.68, 4.238, 27.879], [7.506, 4.927, 21.952], [5.181, 10.855, 26.417], [8.593, 1.229, 22.548], [5.188, 7.044, 27.936], [8.626, 5.338, 24.239], [10.435, 1.465, 26.129], [10.552, 2.584, 18.54], [2.901, 4.971, 22.216], [3.481, 2.35, 22.373], [5.182, 1.798, 27.939], [10.402, 5.386, 22.348], [3.43, 1.466, 26.13], [6.93, 4.194, 25.924], [8.682, 10.856, 26.416], [10.837, 2.834, 22.114], [8.684, 7.044, 27.935], [10.463, 7.886, 22.207], [10.438, 4.189, 25.927], [10.435, 6.718, 26.124], [12.204, 1.344, 22.656], [7.02, 3.93, 23.762], [6.931, 2.944, 27.509], [6.936, 8.191, 27.514], [12.183, 7.043, 27.94], [12.184, 5.604, 26.412], [11.452, 10.467, 17.547], [3.434, 8.19, 27.519], [5.238, 5.299, 23.971], [8.685, 9.486, 27.888], [6.572, 3.598, 19.502], [6.934, 9.443, 25.932], [8.68, 1.798, 27.937], [3.431, 9.076, 23.875], [10.397, 10.723, 22.424], [10.82, 5.165, 16.851], [10.395, 10.654, 12.711], [7.915, 3.729, 20.548], [4.197, 3.001, 18.933], [8.453, 7.157, 20.22], [4.728, 8.675, 20.252], [6.973, 10.474, 22.378], [6.379, 6.239, 18.724], [11.304, 7.606, 17.929], [12.624, 9.163, 19.989], [5.509, 4.412, 17.079], [7.111, 8.896, 18.413], [11.005, 2.7, 20.262], [9.976, 9.374, 19.491], [7.214, 10.338, 17.37], [10.289, 1.322, 17.363], [10.37, 6.663, 16.758], [8.679, 0.696, 17.748], [9.979, 1.629, 13.036], [8.969, 2.219, 20.677], [6.88, 2.506, 22.202], [10.622, 7.291, 15.088], [3.408, 7.606, 22.416], [5.13, 0.884, 20.522], [12.194, 3.944, 20.09], [4.758, 5.495, 20.758], [2.952, 5.238, 20.289], [9.02, 4.604, 19.798], [0.402, 7.573, 12.42], [10.348, 1.933, 15.92], [7.701, 7.265, 18.75], [11.944, 1.353, 20.466], [8.703, 6.836, 17.369], [11.349, 9.174, 18.75], [3.598, 5.381, 18.626], [1.998, 6.547, 20.469], [4.792, 1.46, 18.919], [3.688, 9.866, 20.346], [5.27, 4.717, 18.595], [6.86, 7.567, 22.316], [3.554, 10.812, 18.706]]}, "notes_on_the_results": {"note": "This is one small cell. Its step scatters from cell to cell by 0.6 to 1.2 V, depending on the layer, so only the mean of many is a prediction. A state's shares are as the DFT code divides it among the atoms, and another division would give other shares. In 27 of the 111 cells in the mean, cutting 3 bonds or fewer would part the two films. The other 84 have a mean shift of −0.61 ± 0.08 V."}, "run_times": ["melt and quench of 2 cells with the learned potential PET-MAD, 64 runs (186 atoms): 2,496 to 8,073 s each on 4 vCPUs (AMD EPYC, Intel Xeon).", "r²SCAN relaxation, 127 runs (186 atoms): 136 to 1,476 s each on 16 vCPUs (AMD EPYC, Intel Xeon).", "HSE06 single point, 4 runs (186 atoms): 783 to 1,793 s each on 16 vCPUs (AMD EPYC, Intel Xeon)."]}